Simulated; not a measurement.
{"formula": "Y4Ni3Pt", "space_group": "Pm", "property": "optical response and colour of a metal", "method": {"name": "r²SCAN", "program": "dft", "known_error": "In our tests on 21 metals, its reflectance near 633 nm missed the measured one by 4 percentage points in the median, but by 19 to 28 in copper, TiN and AuAl₂, and in an earlier test by 38 in VN."}, "notes": ["The spectrum is that of independent particles, without local fields or spin–orbit coupling. The free electrons' damping isn't calculated, but taken as 0.1 eV. The transitions between bands are smeared by 0.1 eV, and their lifetimes, which would smooth peaks and dips, are left out.", "A reflectance is a flat surface's at normal incidence, and the colour is that of its mirror reflection in daylight. They and ε are means over polarisations. The film is free-standing and has that mean ε, and the sunlight is AM1.5G. The sphere is far smaller than the wavelength, and a value for a range is a mean over photon energy.", "The lowest plasmon is taken as the first energy at which ε₁ rises through zero with an ε₂ under 2, or under 5 if that zero is sharp. The strongest peak of energy loss can lie far higher. Over 8 eV ε₁ often grazes zero, so the plasmon can be many eV wide, and another zero could have counted. Its energy hasn't been tested against measurement."], "values": {"unscreened_plasma_energy_of_free_electrons_eV": 3.49, "least_unscreened_plasma_energy_over_polarisations_eV": 2.66, "polarisation_of_plasmon_and_onset": "in the direction in which the crystal conducts best", "lowest_plasmon_eV": 12.99, "interband_onset_eV": null, "reflectance_percent": {"450 nm": 55, "550 nm": 57, "633 nm": 57, "650 nm": 57}, "permittivity_at_633_nm": {"ε1": -2.6, "ε2": 20}, "interband_ε2": {"0.5 eV": 43, "0.75 eV": 49, "1 eV": 35, "1.25 eV": 32, "1.5 eV": 27, "2 eV": 20, "3 eV": 11, "5 eV": 6.3}, "plasmonic_quality_−ε1/ε2_at_633_nm": 0.13, "colour_CIELAB": {"L*": 80, "a*": 0, "b*": 1, "C*": 1}, "sunlight_absorbed_by_an_opaque_piece_percent": 40, "daylight_through_a_10_nm_film_percent": 24, "width_of_hyperbolic_range_eV": 0.0, "absorption_of_a_small_sphere_in_water_um2_per_um3": {"400 to 700 nm": 17, "700 to 1350 nm": 5.1}, "mean_interband_ε2_from_800_to_2500_nm": 38}, "structure": {"cell": {"a": 5.499, "b": 4.189, "c": 7.177, "beta": 89.97}, "sites": [["Y", "1a", 0, 0, 0], ["Y", "1a", 0.2354, 0, 0.5078], ["Y", "1b", 0.4976, 0.5, 0.1418], ["Y", "1b", 0.7301, 0.5, 0.6455], ["Ni", "1a", 0.4849, 0, 0.8588], ["Ni", "1a", 0.7277, 0, 0.3664], ["Ni", "1b", 0.25, 0.5, 0.7906], ["Pt", "1b", -0.002, 0.5, 0.2848]], "relaxed_in": "r²SCAN", "starting_structure": "a calculated one from the Open Quantum Materials Database"}, "ground_state": {"method": "r²SCAN", "program": "dft", "energy_above_hull_meV_per_atom": 1, "magnetic_order": "none"}, "notes_on_the_results": {"notes": ["The free electrons' plasma energy is 3.49 eV (4.0 along b, 3.7 along c and 2.7 along a). The plasmon is given for light polarised in the direction in which the crystal conducts best. With the transitions between bands, the lowest plasmon lies at 12.99 eV, where that polarisation's ε₁ rises through zero and ε₂, with the free electrons' part, is 0.82.", "For light polarised in the direction in which the crystal conducts best, the ε₂ of the transitions between bands is already over 1 at 0.3 eV, the lowest energy that is looked at, so no onset is given. A clear window, in which it stays under 1 just above the plasmon, is looked for only where the plasmon lies under 5 eV.", "At 633 nm, depending on the polarisation, the reflectance runs from 54 to 58%, a contrast of 4 points.", "The absorption of a small sphere of it in water has no strong, clear peak between 0.5 and 5 eV, but rises to 80 μm² per μm³ by 5 eV. The sphere's plasmon needs ε₁ near −3.5 and a small ε₂.", "From 0.39 eV to 1.56 eV, ε₁ is negative for one polarisation and positive for another. But to count as hyperbolic it has to be larger in size than ε₂ in both, and no such range is 0.05 eV wide. Within that stretch it comes nearest at 0.52 eV, where ε is −23 + 43i along c and 22 + 46i along a."]}, "run_times": {"this_property": ["r²SCAN single point with independent-particle optics (8 atoms, 336 k-points, 88 empty bands, k·p interpolation between the k-points): 28 min on 16 vCPUs (AMD EPYC)."]}}